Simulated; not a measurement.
{"formula": "KZn4(BO3)3", "space_group": "P2/c", "property": "relaxed structure and ground state", "method": {"name": "BEEF-vdW", "program": "VASP 6.6.1", "in_general": "The crystal is relaxed with density functional theory in VASP, a plane-wave PAW code, using BEEF-vdW, a nonlocal van der Waals functional that was trained on molecules, solids and surfaces, with spin. DFT starts from a learned potential's guess (PET-MAD or PET-OMat) where that lies near the starting structure, and from the starting structure too where the guess goes far. A few collinear magnetic orders are tried wherever a moment survives, and the relaxation keeps the starting symmetry unless such an order lowers it. All this is at 0 K, for perfectly ordered crystals, without zero-point energy, spin–orbit coupling or a Hubbard U. VASP gives the energies, forces and stresses, and our own optimiser moves the atoms and the cell, with the stress corrected for the finite cutoff."}, "values": {"volume_Å3_per_atom": 13.31, "density_g_per_cm3": 3.5, "formation_energy_eV_per_atom": -1.966, "band_gap_eV": 2.9, "least_direct_gap_eV": 2.94, "magnetic_order": "none"}, "structure": {"cell": {"a": 7.006, "b": 5.059, "c": 12.787, "beta": 93.45}, "sites": [["K", "2e", 0, 0.2107, 0.25], ["Zn", "4g", 0.2072, 0.3367, 0.56], ["Zn", "4g", 0.4888, 0.1505, 0.1233], ["B", "2f", 0.5, 0.6547, 0.25], ["B", "4g", 0.1867, 0.1509, 0.9507], ["O", "2f", 0.5, 0.3797, 0.25], ["O", "4g", 0.0391, 0.2471, 0.8892], ["O", "4g", 0.2583, 0.1068, 0.4344], ["O", "4g", 0.2732, 0.2937, 0.0344], ["O", "4g", 0.4079, 0.2085, 0.6682]], "relaxed_in": "BEEF-vdW", "starting_structure": "a measured one from the Crystallography Open Database", "before_relaxation": {"space_group": "P2/c", "cell": {"a": 6.882, "b": 4.994, "c": 12.575, "beta": 92.95}, "sites": [["K", "2e", 0, 0.2044, 0.25], ["Zn", "4g", 0.2083, 0.3351, 0.5602], ["Zn", "4g", 0.4894, 0.1532, 0.1239], ["B", "2f", 0.5, 0.6592, 0.25], ["B", "4g", 0.1901, 0.1554, 0.9513], ["O", "2f", 0.5, 0.3815, 0.25], ["O", "4g", 0.0417, 0.2567, 0.8897], ["O", "4g", 0.2575, 0.1056, 0.4347], ["O", "4g", 0.2755, 0.2961, 0.035], ["O", "4g", 0.4067, 0.204, 0.668]]}}, "measured": ["Measured at an unlisted temperature: a = 6.882 Å, b = 4.994 Å, c = 12.575 Å and β = 92.95° (Chen et al., Solid State Sciences, 2004; COD 1510922). The relaxed volume is 4.8% larger. In the measured cell, the relaxed fractional coordinates put every atom within 0.06 Å of its measured place."], "notes_on_the_results": {"notes": ["Relaxed KZn₄(BO₃)₃: space group P2/c, 34 atoms in the primitive cell, 13.31 Å³ per atom, 3.50 g/cm³", "Neighbours: K has 8 O at 2.92 to 3.47 Å [2 more O at 3.61 Å]. Zn1 and Zn2 have 4 O at 1.93 to 2.03 Å [ZnO₄ tetrahedron, angles 102 to 120°]. B1 and B2 have 3 O at 1.35 to 1.42 Å. O1 and O5 have 1 B at 1.38 to 1.39 Å and 2 Zn at 1.99 to 2.02 Å. O2 has 1 B at 1.35 Å, 1 Zn at 1.93 Å (B–O–Zn 124°) and 2 K at 2.92 and 3.27 Å. O3 has 1 B at 1.42 Å, 2 Zn at 1.97 and 2.03 Å and 1 K at 2.93 Å. O4 has 1 B at 1.40 Å, 2 Zn at 1.96 and 1.97 Å and 1 K at 3.47 Å. The shortest Zn–Zn distance is 3.23 Å, K–B 3.35 Å and K–Zn 3.70 Å.", "Formation energy: −1.966 eV per atom, from bcc K (space group Im-3m), hcp Zn (space group P6_3/mmc), α-rhombohedral B (space group R-3m) and O₂ molecules.", "Magnetism: no moments survive from a start with parallel spins.", "Band gap (BEEF-vdW): 2.90 eV, indirect, from the zone-boundary point k = (0.5, 0.5, 0) to Γ. The least direct gap is 2.94 eV, at Γ. Here k is in the reciprocal axes of the conventional cell."]}, "run_times": {"this_calculation": ["The learned potential PET-MAD, first guess at the structure, which DFT may not use (34 atoms): 19 s on 4 vCPUs (Intel Xeon).", "VASP, BEEF-vdW single point, 2 runs (34 atoms): 2.2 min (12 k-points, spin-polarised, light settings) and 4.6 min (48 k-points) on 32 vCPUs (AMD EPYC).", "The learned potential PET-OMat, finite-difference Hessian to precondition DFT's relaxation (34 atoms): 13 s on 4 vCPUs (Intel Xeon).", "VASP, BEEF-vdW relaxation (34 atoms, 12 k-points, 5 steps): 6.9 min on 32 vCPUs (AMD EPYC).", "VASP, BEEF-vdW single point with band energies (34 atoms, 24 k-points, bands at 99 k-points): 13 min on 32 vCPUs (AMD EPYC).", "Together these used 14 vCPU-hours."]}}